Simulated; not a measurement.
{"formula": "AuSn4Se2S", "space_group": "P2/m", "property": "electric field gradients and quadrupole couplings", "method": {"name": "r²SCAN+rVV10", "program": "dft", "known_error": "These runs use's own PAW data, which differ from the ground state's."}, "notes": ["The gradients are for atoms at rest. Vzz is the tensor's principal value of largest size. A coupling is the size of eQVzz/h, for the isotope's tabulated quadrupole moment Q (Stone, IAEA, INDC(NDS)-0833, 2021). A site's number counts its element's sites in the structure's order.", "Spin–orbit coupling is left out, which can move the gradients at and beside Au and Sn. In our tests it moved some heavy elements' by next to nothing, and Bi's in Bi₂Se₃ by over half."], "caution": "Some of these results are doubtful; see the notes after them.", "structure": {"cell": {"a": 7.141, "b": 3.993, "c": 7.195, "beta": 107.92}, "sites": [["Au", "1a", 0, 0, 0], ["Sn", "2m", 0.234, 0, 0.7513], ["Sn", "2n", 0.2311, 0.5, 0.2411], ["Se", "1e", 0.5, 0.5, 0], ["Se", "1g", 0.5, 0, 0.5], ["S", "1f", 0, 0.5, 0.5]], "relaxed_in": "r²SCAN+rVV10", "starting_structure": "a calculated one from the Alexandria database"}, "values": {"sites": {"Au": {"Vzz_1e21_V_per_m2": -13.1, "asymmetry": 0.69, "Vzz_axis": "at 59° to its shortest bond (to Sn)", "isotope": "197Au", "quadrupole_coupling_size_MHz": 173, "highest_NQR_line_MHz": 93.2}, "Sn1": {"Vzz_1e21_V_per_m2": -17.9, "asymmetry": 0.0}, "Sn2": {"Vzz_1e21_V_per_m2": 15.8, "asymmetry": 0.15}, "Se1": {"Vzz_1e21_V_per_m2": 4.97, "asymmetry": 0.29}, "Se2": {"Vzz_1e21_V_per_m2": 4.55, "asymmetry": 0.24}, "S": {"Vzz_1e21_V_per_m2": 0.85, "asymmetry": 0.99, "isotope": "33S", "quadrupole_coupling_size_MHz": 1.43, "highest_NQR_line_MHz": 0.82}}}, "ground_state": {"method": "r²SCAN+rVV10", "program": "dft", "energy_above_hull_meV_per_atom": 77, "magnetic_order": "none"}, "notes_on_the_results": {"notes": ["At Au, a coarser mesh of k-points changes the gradient by 5%.", "By Löwdin's projections in the DFT code, Au's d orbitals hold 9.61 electrons, and dxy + dx²−y² − (dxz + dyz)/2 − dz² is +0.02, with z along the axis of Vzz. These counts move charge from anions to cations, so they compare only between sites with like neighbours, and to about 0.03 electron. A positive imbalance makes Vzz more positive, but uneven p orbitals, which aren't counted, often outweigh it.", "The gradient at Au is less sure than the known error says. Those of linear gold(I) were 11 to 38% too small, and those of square-planar gold(III) up to 1.9 mm/s off, most of all where the measured one is near zero.", "At Sn1, Sn2, Se1, Se2 and S, a coarser mesh of k-points may change the gradient by up to a quarter, or by 0.04 × 10²¹ V/m² where it is small.", "Where the asymmetry is near 1, Vzz's sign and axis say little."]}, "run_times": {"this_property": ["r²SCAN+rVV10 single point with electric field gradients (8 atoms, 2,160 k-points): 67 s on 16 vCPUs (Intel Xeon).", "r²SCAN+rVV10 single point with electric field gradients on a coarser k-mesh as a check (8 atoms, 972 k-points): 76 s on 4 vCPUs (Intel Xeon).", "r²SCAN+rVV10 single point (8 atoms, 420 k-points): 16 s on 16 vCPUs (AMD EPYC).", "Together these used 27 vCPU-minutes."]}}